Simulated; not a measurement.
{"formula": "Na3Co(CO3)(PO4)", "space_group": "P2_1", "property": "phonon spectrum", "method": {"name": "harmonic phonons by finite displacements in r²SCAN+U", "program": "The DFT code for the forces and phonopy 4.13 for the interpolation, with our own scripts for the force constants and sums", "known_error": "In our tests of r²SCAN on magnetic insulators, mostly with a U, the highest optical frequency at Γ, without any longitudinal shift, was typically 1% from the measured one and at worst 35% (17 crystals), and the entropy, which lacks the spins' part, up to 22% too low (4)."}, "notes": ["The force constants are from frozen waves at 8 distinct wavevectors, on a superlattice that is at least 10 Å across.", "Its magnetic state has less symmetry than its space group, as has any distortion that comes with it, which can split modes, and where it makes two kinds of one named point, the softer is listed.", "The LO–TO splitting is from Born charges and ε∞ found by perturbation theory with PBEsol+U, on the crystal as relaxed in PBEsol+U, with a U of 3.32 eV on Co, so the longitudinal modes and the highest frequency are less sure than the rest.", "The optical frequencies at Γ are without the shift of the longitudinal modes.", "The sums over the modes are given whether or not the crystal survives to each temperature, and leave out anharmonicity, thermal expansion and the spins' part.", "An instability between the calculated wavevectors could be missed, as could a weak one to a uniform strain.", "The Debye temperature is that of a Debye spectrum with the same mean frequency, and can lie far from the usual one, which rests on the sound waves.", "The dispersion's lines are in the reciprocal axes of the conventional cell, and run from Γ up to the wave that doubles the primitive cell. A point with * is interpolated, which is least sure for the lowest branches, and can make a real mode imaginary. At ζ = 0 the longitudinal modes have their shift for that direction. The moments make some equivalent directions unlike. Each line is only one of those, and its indices don't say which.", "Wavevectors q are in the reciprocal axes of the conventional cell.", "The remaining notes are on the crystal's structure and ground state.", "In our tests on oxides, the gap in r²SCAN with a U missed measured ones by 0.5 eV on average, and was about as often too wide as too narrow.", "r²SCAN+U can choose the wrong magnetic order, or give one to a crystal that really has none.", "With a U, an order of the d orbitals can distort a crystal far more than it really does."], "caution": "Some of these results are doubtful; see the notes after them.", "structure": {"cell": {"a": 5.103, "b": 6.612, "c": 8.879, "beta": 90.35}, "sites": [["Na", "2a", 0.2327, 0, 0.0814], ["Na", "2a", 0.2494, 0.2514, 0.7364], ["Na", "2a", 0.2487, 0.7469, 0.7364], ["Co", "2a", 0.2176, 0.5035, 0.3561], ["C", "2a", 0.2723, 0.4997, 0.0624], ["P", "2a", 0.2969, 0.9994, 0.4135], ["O", "2a", 0.0483, 0.5031, 0.1293], ["O", "2a", 0.1613, 0.9973, 0.5671], ["O", "2a", 0.2198, 0.1859, 0.3187], ["O", "2a", 0.2226, 0.8132, 0.3166], ["O", "2a", 0.2834, 0.4991, 0.9181], ["O", "2a", 0.4024, 0.4984, 0.5598], ["O", "2a", 0.4828, 0.4965, 0.1431]], "relaxed_in": "r²SCAN+U (U = 2.3 eV on Co)", "starting_structure": "a calculated one from the Materials Project"}, "values": {"has_imaginary_modes": null, "highest_frequency_cm-1": 1593, "optical_frequencies_at_gamma_cm-1": [66, 94, 102, 102, 106, 108, 117, 122, 127, 132, 134, 144, 150, 156, 158, 164, 167, 169, 172, 173, 190, 191, 197, 199, 205, 210, 214, 220, 220, 230, 231, 232, 233, 247, 262, 267, 270, 276, 278, 287, 289, 295, 298, 313, 317, 396, 410, 474, 478, 533, 564, 569, 574, 620, 621, 687, 690, 719, 724, 855, 862, 949, 951, 998, 1004, 1015, 1020, 1051, 1087, 1088, 1105, 1419, 1432, 1477, 1538], "highest_longitudinal_frequency_at_gamma_cm-1": 1590, "frequencies_at_zone_boundary_cm-1": {"q = (0, 0, 1/2)": [13, 58, 75, 77, 91, 101, 102, 105, 108, 116, 125, 133, 142, 142, 145, 151, 156, 156, 165, 165, 166, 171, 176, 176, 178, 185, 187, 199, 204, 209, 213, 217, 226, 230, 238, 251, 256, 257, 272, 273, 274, 281, 292, 295, 297, 316, 337, 347, 396, 410, 475, 477, 533, 564, 569, 574, 623, 631, 687, 690, 722, 725, 855, 862, 949, 951, 998, 1004, 1015, 1019, 1052, 1088, 1088, 1156, 1419, 1431, 1478, 1593], "q = (1/2, 0, 0)": [65, 75, 91, 91, 95, 99, 106, 108, 111, 117, 127, 128, 135, 142, 157, 162, 162, 173, 174, 177, 178, 180, 187, 193, 197, 201, 203, 204, 207, 208, 213, 217, 228, 233, 240, 241, 251, 259, 261, 274, 279, 279, 286, 291, 298, 299, 309, 312, 393, 420, 469, 495, 541, 558, 576, 580, 617, 623, 693, 694, 718, 718, 857, 859, 953, 955, 1007, 1015, 1018, 1049, 1083, 1083, 1083, 1100, 1459, 1460, 1498, 1509], "q = (1/2, 0, 1/2)": [66, 75, 90, 94, 96, 101, 104, 107, 113, 116, 121, 130, 138, 146, 155, 159, 163, 163, 168, 171, 177, 185, 186, 188, 198, 199, 203, 205, 210, 219, 219, 224, 225, 231, 233, 239, 245, 249, 264, 272, 275, 278, 288, 297, 297, 302, 312, 317, 393, 420, 469, 495, 541, 558, 576, 579, 619, 623, 694, 694, 717, 718, 857, 859, 953, 955, 1008, 1015, 1018, 1047, 1078, 1083, 1084, 1098, 1457, 1458, 1500, 1512], "q = (0, 1/2, 0)": [68, 68, 74, 74, 96, 96, 102, 102, 126, 126, 132, 132, 142, 142, 146, 146, 157, 157, 166, 166, 172, 172, 177, 177, 191, 191, 198, 198, 204, 204, 223, 223, 232, 232, 238, 238, 250, 250, 266, 266, 281, 281, 292, 292, 309, 309, 322, 322, 405, 405, 477, 477, 557, 557, 572, 572, 622, 622, 688, 688, 721, 721, 861, 861, 951, 951, 996, 996, 1037, 1037, 1087, 1087, 1098, 1098, 1425, 1425, 1503, 1503], "q = (1/2, 1/2, 1/2)": [76, 76, 97, 97, 108, 108, 113, 113, 121, 121, 134, 134, 150, 150, 155, 155, 161, 161, 170, 170, 179, 179, 187, 187, 198, 198, 207, 207, 215, 215, 225, 225, 232, 232, 236, 236, 242, 242, 264, 264, 276, 276, 282, 282, 298, 298, 314, 314, 413, 413, 482, 482, 547, 547, 581, 581, 622, 622, 693, 693, 717, 717, 859, 859, 955, 955, 1003, 1003, 1040, 1040, 1083, 1083, 1092, 1092, 1469, 1469, 1487, 1487], "q = (0, 1/2, 1/2)": [77, 77, 83, 84, 94, 94, 110, 110, 119, 119, 125, 125, 141, 141, 151, 151, 160, 161, 170, 170, 176, 176, 183, 183, 190, 190, 194, 194, 201, 201, 210, 210, 230, 230, 235, 235, 246, 246, 272, 272, 276, 276, 286, 286, 321, 321, 328, 328, 406, 406, 475, 475, 555, 555, 572, 572, 624, 624, 688, 688, 721, 721, 860, 860, 951, 951, 996, 996, 1029, 1029, 1087, 1087, 1104, 1104, 1425, 1425, 1511, 1511], "q = (1/2, 1/2, 0)": [82, 82, 90, 90, 111, 111, 119, 119, 126, 126, 142, 142, 146, 146, 156, 156, 164, 164, 171, 171, 178, 178, 185, 185, 195, 195, 196, 196, 204, 204, 214, 214, 226, 226, 247, 247, 251, 251, 263, 263, 277, 277, 289, 289, 301, 301, 312, 312, 412, 412, 482, 482, 547, 547, 581, 581, 621, 622, 693, 693, 716, 716, 859, 859, 955, 955, 1001, 1001, 1042, 1042, 1083, 1083, 1095, 1095, 1469, 1469, 1485, 1486]}, "dispersion_cm-1": {"(ζ, 0, 0)": {"ζ = 0": [0, 0, 0, 66, 94, 102, 102, 106, 108, 117, 122, 127, 132, 134, 144, 150, 156, 158, 164, 167, 169, 173, 190, 191, 195, 198, 205, 210, 213, 219, 220, 224, 230, 231, 232, 233, 259, 262, 270, 275, 278, 281, 287, 292, 295, 310, 317, 317, 396, 410, 474, 482, 533, 564, 574, 576, 621, 621, 687, 690, 720, 724, 855, 862, 951, 951, 998, 1015, 1019, 1051, 1057, 1087, 1088, 1107, 1431, 1463, 1477, 1538], "ζ = 1/4*": [48, 57, 73, 82, 85, 100, 104, 108, 113, 123, 126, 133, 134, 142, 146, 152, 155, 162, 169, 170, 172, 183, 186, 188, 193, 201, 206, 208, 210, 214, 219, 223, 229, 232, 234, 239, 247, 263, 268, 277, 278, 280, 285, 295, 296, 303, 308, 316, 394, 416, 470, 491, 537, 562, 575, 577, 619, 622, 690, 693, 718, 720, 856, 860, 951, 955, 1003, 1015, 1018, 1049, 1072, 1085, 1086, 1103, 1445, 1464, 1485, 1524], "ζ = 1/2": [65, 75, 91, 91, 95, 99, 106, 108, 111, 117, 127, 128, 135, 142, 157, 162, 162, 173, 174, 177, 178, 180, 187, 193, 197, 201, 203, 204, 207, 208, 213, 217, 228, 233, 240, 241, 251, 259, 261, 274, 279, 279, 286, 291, 298, 299, 309, 312, 393, 420, 469, 495, 541, 558, 576, 580, 617, 623, 693, 694, 718, 718, 857, 859, 953, 955, 1007, 1015, 1018, 1049, 1083, 1083, 1083, 1100, 1459, 1460, 1498, 1509]}, "(0, ζ, 0)": {"ζ = 0": [0, 0, 0, 66, 94, 102, 106, 107, 111, 117, 122, 127, 132, 136, 144, 152, 156, 158, 164, 168, 172, 172, 174, 190, 191, 197, 199, 206, 210, 214, 220, 221, 230, 231, 232, 245, 247, 262, 267, 270, 276, 286, 289, 291, 298, 313, 314, 345, 398, 410, 474, 478, 545, 564, 569, 574, 620, 621, 687, 690, 719, 724, 858, 862, 949, 951, 999, 1004, 1019, 1051, 1084, 1087, 1088, 1105, 1419, 1432, 1477, 1538], "ζ = 1/4*": [27, 38, 73, 78, 89, 103, 105, 108, 118, 120, 124, 128, 133, 143, 147, 151, 151, 155, 162, 164, 172, 177, 177, 179, 188, 197, 199, 206, 209, 212, 217, 224, 228, 235, 236, 243, 249, 253, 262, 272, 279, 283, 284, 295, 302, 315, 319, 334, 400, 409, 475, 478, 549, 562, 570, 573, 621, 622, 687, 689, 720, 723, 859, 861, 950, 951, 998, 1000, 1028, 1045, 1086, 1087, 1092, 1103, 1421, 1430, 1484, 1527], "ζ = 1/2": [68, 68, 74, 74, 96, 96, 102, 102, 126, 126, 132, 132, 142, 142, 146, 146, 157, 157, 166, 166, 172, 172, 177, 177, 191, 191, 198, 198, 204, 204, 223, 223, 232, 232, 238, 238, 250, 250, 266, 266, 281, 281, 292, 292, 309, 309, 322, 322, 405, 405, 477, 477, 557, 557, 572, 572, 622, 622, 688, 688, 721, 721, 861, 861, 951, 951, 996, 996, 1037, 1037, 1087, 1087, 1098, 1098, 1425, 1425, 1503, 1503]}, "(0, 0, ζ)": {"ζ = 0": [0, 0, 0, 66, 94, 102, 102, 106, 108, 119, 122, 129, 132, 134, 144, 150, 156, 158, 164, 167, 169, 173, 174, 190, 192, 198, 202, 205, 210, 220, 220, 223, 230, 231, 232, 233, 247, 262, 270, 270, 276, 278, 287, 294, 295, 308, 317, 367, 396, 410, 474, 478, 533, 564, 569, 574, 621, 631, 687, 690, 722, 724, 855, 862, 949, 951, 998, 1005, 1015, 1020, 1051, 1087, 1088, 1153, 1419, 1431, 1477, 1590], "ζ = 1/4*": [9, 34, 64, 72, 93, 97, 100, 103, 108, 113, 123, 135, 137, 139, 143, 149, 155, 160, 164, 168, 169, 172, 178, 179, 190, 192, 197, 201, 207, 211, 217, 220, 225, 227, 238, 245, 248, 258, 271, 274, 276, 284, 291, 293, 295, 315, 320, 360, 396, 410, 474, 478, 533, 564, 569, 574, 622, 631, 687, 690, 722, 725, 855, 862, 949, 951, 998, 1004, 1015, 1019, 1052, 1087, 1088, 1154, 1419, 1431, 1477, 1592], "ζ = 1/2": [13, 58, 75, 77, 91, 101, 102, 105, 108, 116, 125, 133, 142, 142, 145, 151, 156, 156, 165, 165, 166, 171, 176, 176, 178, 185, 187, 199, 204, 209, 213, 217, 226, 230, 238, 251, 256, 257, 272, 273, 274, 281, 292, 295, 297, 316, 337, 347, 396, 410, 475, 477, 533, 564, 569, 574, 623, 631, 687, 690, 722, 725, 855, 862, 949, 951, 998, 1004, 1015, 1019, 1052, 1088, 1088, 1156, 1419, 1431, 1478, 1593]}}, "density_of_states": {"bin_width_cm-1": 100, "percent_of_modes": [7, 28, 23, 5, 4, 5, 5, 3, 3, 3, 9, 1, 0, 0, 4, 1]}, "mean_frequency_cm-1": 452, "mean_frequency_by_element_cm-1": {"Na": 188, "Co": 199, "C": 1009, "P": 643, "O": 494}, "debye_temperature_of_the_mean_frequency_K": 866, "widest_gap_cm-1": 263, "branch_groups": [{"branches": 48, "range_cm-1": [0, 367], "kinetic_energy_percent": {"O": 44, "Na": 37, "Co": 12}}, {"branches": 2, "range_cm-1": [393, 421], "kinetic_energy_percent": {"O": 96}}, {"branches": 2, "range_cm-1": [467, 495], "kinetic_energy_percent": {"O": 97}}, {"branches": 4, "range_cm-1": [533, 581], "kinetic_energy_percent": {"O": 75, "P": 23}}, {"branches": 2, "range_cm-1": [617, 633], "kinetic_energy_percent": {"O": 76, "P": 22}}, {"branches": 2, "range_cm-1": [687, 695], "kinetic_energy_percent": {"O": 92}}, {"branches": 2, "range_cm-1": [716, 725], "kinetic_energy_percent": {"O": 92}}, {"branches": 2, "range_cm-1": [855, 862], "kinetic_energy_percent": {"C": 78, "O": 22}}, {"branches": 2, "range_cm-1": [949, 955], "kinetic_energy_percent": {"O": 97}}, {"branches": 8, "range_cm-1": [996, 1156], "kinetic_energy_percent": {"O": 69, "P": 31}}, {"branches": 2, "range_cm-1": [1419, 1469], "kinetic_energy_percent": {"C": 72, "O": 28}}, {"branches": 2, "range_cm-1": [1477, 1593], "kinetic_energy_percent": {"C": 72, "O": 28}}], "zero_point_energy_meV_per_atom": 84.0, "vibrational_free_energy_meV_per_atom": {"50 K": 84, "100 K": 82, "200 K": 72, "298 K": 55, "600 K": -30, "1000 K": -195}, "vibrational_entropy_J_per_K_mol_atoms": {"50 K": 1.3, "100 K": 5.3, "200 K": 13.4, "298 K": 19.8, "600 K": 33.6, "1000 K": 45.2}, "isochoric_heat_capacity_J_per_K_mol_atoms": {"50 K": 3.2, "100 K": 8.8, "200 K": 14.5, "298 K": 17.4, "600 K": 21.8, "1000 K": 23.6}, "isochoric_specific_heat_at_298_K_J_per_g_K": 0.801, "mean_on_site_force_constant_N_per_m": {"Na": 55, "Co": 171, "C": 902, "P": 1010, "O": 353}, "rms_displacement_along_one_axis_at_298_K_Å": null, "rms_displacement_along_one_axis_at_0_K_Å": null, "rms_displacement_by_axis_at_298_K_Å": null}, "ground_state": {"method": "r²SCAN+U", "program": "dft", "energy_above_hull_meV_per_atom": 0, "magnetic_order": "antiferromagnetic"}, "notes_on_the_results": {"notes": ["The mode of 13 cm⁻¹ at q = (0, 0, 1/2) is within the calculation's noise of zero, and so might be imaginary.", "The zone's boundary is listed only where a wave doubles the cell. The softest mode there has 43% of its kinetic energy on O, 25% on Co, 19% on Na and 13% on P, and moves the atoms mostly along b.", "A mode at Γ or on the zone's boundary is too soft, beside the calculation's noise, to be sure of its frequency or that it's real, so the displacements are unsettled and may be far off, and the sums at 50 to 200 K are less sure than the rest.", "The forces are those of its calculated antiferromagnetic order at 0 K.", "Its d or f orbitals are ordered, and how its modes split depends on which of their states the search found.", "The remaining notes are on the crystal's structure and ground state.", "The crystal's structure is within 0.1 Å of space group P2_1/m.", "The crystal's relaxation began in space group P2_1/m with 26 atoms in the primitive cell, and didn't keep that symmetry."]}, "run_times": {"this_property": ["r²SCAN+U single point, 685 runs (spin-polarised): from 38 s (52 atoms, 16 k-points) to 3.0 min (104 atoms, 8 k-points) on 16 vCPUs, summing to 15 h.", "The DFT code, 18 runs: 79 s to 2.4 min each on 16 vCPUs (AMD EPYC), summing to 31 min.", "PBEsol+U single point, 2 runs (52 atoms, 16 k-points, spin-polarised): 28 to 36 s each on 16 vCPUs (AMD EPYC).", "PBEsol+U search for the lowest filling of the orbitals (52 atoms, 8 k-points, spin-polarised, light settings): 4.7 min on 16 vCPUs (AMD EPYC).", "PBEsol+U relaxation, 2 runs (52 atoms, spin-polarised): 79 s (16 k-points, 10 steps) and 1.7 min (72 k-points, 2 steps) on 16 vCPUs (AMD EPYC).", "PBEsol+U single point with band energies, 2 runs (52 atoms, 72 k-points, spin-polarised): 2.1 min (bands at 46 k-points) and 3.6 min (bands at 95 k-points) on 16 vCPUs (AMD EPYC).", "PBEsol+U DFPT permittivity and Born charges with their ground state (52 atoms, 3×3×3 k-mesh, spin-polarised): 28 min on 16 vCPUs (AMD EPYC).", "A run, 3 runs: 2 to 14 s each on 4 vCPUs (AMD EPYC), summing to 24 s.", "Together these used 267 vCPU-hours."]}}